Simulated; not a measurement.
{"formula": "La6Ga2Al", "space_group": "Immm", "property": "relaxed structure and formation energy", "method": {"name": "r²SCAN", "program": "dft", "known_error": "On alloys and other crystals with few anions or none in our tests, it missed measured formation enthalpies by 0.05 eV per atom and volumes by 1.5% on average. Its competing phases and elements may have used any of our builds. Put on one zero, their energies agreed within 0.13 meV per atom in nine of ten, but about one magnetic run in fifty ended in another state."}, "notes": ["A learned potential took the relaxation's first steps, and DFT finished it. No distortion of lower symmetry was looked for, except any that an order of spins or orbitals brings, so the crystal may be unstable against one.", "The hull is built from a list of measured and predicted phases of these elements, in the same method. Most of those were relaxed by a learned potential and then loosely by DFT, which in a few left the potential's cell as it was.", "The states at the Fermi level are averaged over about 0.1 eV.", "A label such as La1 counts that element's sites, in the structure's order.", "The formation energy is relative to double hcp La, α-Ga and fcc Al.", "Our list of phases has no other structure of this formula, so none was compared."], "caution": "Some of these results are doubtful; see the notes after them.", "values": {"formation_energy_eV_per_atom": -0.394, "energy_above_hull_meV_per_atom": 49, "cohesive_energy_eV_per_atom": 4.05, "band_gap_eV": 0.0, "states_at_fermi_level_per_eV_per_atom": 0.87, "unenhanced_sommerfeld_coefficient_mJ_per_K2_per_mol_of_atoms": 2.04, "density_g_per_cm3": 5.77, "volume_Å3_per_atom": 31.95, "magnetic_order": "ferromagnetic", "kind_of_order_is_decided_in_this_method": false, "net_moment_μB_per_formula_unit": 0.63, "dimensions_of_bonding": 3, "is_polar": false, "nearest_neighbours_Å": {"Ga–Ga": 2.59, "La–Ga": 3.1, "La–Al": 3.29}, "neighbours": {"La1": "2 Ga at 3.14 and 3.49 Å, 2 Al at 3.39 and 3.40 Å and 9 La at 3.73 to 4.03 Å", "La2": "3 Ga (1 at 3.10 and 2 at 3.21 Å), 1 Al at 3.53 Å and 10 La at 3.70 to 4.12 Å", "La3": "3 Ga (2 at 3.20 and 1 at 3.28 Å), 2 Al at 3.29 and 4.11 Å and 9 La at 3.59 to 4.04 Å", "Ga1": "8 La (2 at 3.14, 4 at 3.21 and 2 at 3.28 Å) and 1 Ga at 3.26 Å", "Ga2": "1 Ga at 2.59 Å and 8 La (2 at 3.10, 4 at 3.20 and 2 at 3.49 Å)", "Al1": "12 La (4 at 3.40, 4 at 3.53 and 4 at 4.11 Å) [icosahedron]", "Al2": "8 La (4 at 3.29 and 4 at 3.39 Å)"}, "shortest_distances_of_other_pairs_Å": {"Ga–Al": 3.56}, "lowest_mixture_of_other_formulas": [{"formula": "La5Ga3", "space_group": "P4/ncc", "share_of_atoms": 0.593, "formation_energy_eV_per_atom": -0.557, "structure_is_from": "the Materials Project"}, {"formula": "La3Al", "space_group": "P6_3/mmc", "share_of_atoms": 0.37, "formation_energy_eV_per_atom": -0.259, "structure_is_from": "the Materials Project"}, {"formula": "LaAl", "space_group": "Cmcm", "share_of_atoms": 0.037, "formation_energy_eV_per_atom": -0.466, "structure_is_from": "the Materials Project"}], "energy_above_that_mixture_meV_per_atom": 49}, "structure": {"cell": {"a": 10.138, "b": 10.382, "c": 10.929}, "sites": [["La", "8l", 0, 0.306, 0.2496], ["La", "8m", 0.2031, 0, 0.1694], ["La", "8n", 0.272, 0.3272, 0], ["Ga", "4g", 0, 0.1569, 0], ["Ga", "4i", 0, 0, 0.3814], ["Al", "2b", 0, 0.5, 0.5], ["Al", "2d", 0.5, 0, 0.5]], "relaxed_in": "r²SCAN", "before_relaxation": {"source": "a calculated one from the Alexandria database", "space_group": "Immm", "cell": {"a": 10.142, "b": 10.259, "c": 10.903}, "sites": [["La", "8l", 0, 0.3055, 0.2512], ["La", "8m", 0.2075, 0, 0.1702], ["La", "8n", 0.2726, 0.3243, 0], ["Ga", "4g", 0, 0.1542, 0], ["Ga", "4i", 0, 0, 0.3793], ["Al", "2b", 0, 0.5, 0.5], ["Al", "2d", 0.5, 0, 0.5]]}}, "notes_on_the_results": {"notes": ["The magnetic order is undecided, since the lowest states are too close to rank with confidence. DFT often gives a metal weak moments that the real one lacks, so this one's may not be real."]}, "run_times": {"relaxation_and_ground_state": ["The learned potential PET-MAD, first guess at the structure, which DFT may not use (18 atoms): 10 s on 4 vCPUs (Intel Xeon).", "r²SCAN single point, 3 runs (18 atoms): from 26 s (72 k-points, light settings) to 59 s (16 k-points, spin-polarised) on 4 vCPUs (AMD EPYC), summing to 1.9 min.", "r²SCAN single point, 8 runs: from 13 s (18 atoms, 192 k-points) to 84 s (18 atoms, 72 k-points, spin-polarised, light settings) on 16 vCPUs (AMD EPYC), summing to 6.3 min.", "r²SCAN relaxation (18 atoms, 72 k-points, 7 steps): 25 s on 16 vCPUs (AMD EPYC).", "r²SCAN single point with band energies (18 atoms, 192 k-points, bands at 90 k-points, spin-polarised): 1.8 min on 16 vCPUs (AMD EPYC).", "Together these used 2.4 vCPU-hours."]}}